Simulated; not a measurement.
{"formula": "Sn2O(CN2)", "space_group": "Pccn", "property": "point defect", "of": {"defect": "Mn on Sn's site"}, "method": {"name": "HSE06 supercell at one k-point, with the atoms held where r²SCAN left them after a search in PBEsol, and corrected for its size", "program": "VASP 6.6.1, with our DFT code for the band gap and the permittivities, and pydefect 0.10.1 for the correction", "known_error": "Twelve levels of V to Ni in five semiconductors, none an oxide or halide, lay 0.2 eV too near the valence band on average and up to 0.75."}, "notes": ["Charges from +3 to −1 were calculated, in a supercell of 96 atoms whose images lie 11.1 Å apart. There, at one mean-value k-point, away from Γ, VASP relaxed 26 defect structures with PBEsol, and then, with r²SCAN, the best at each charge that the defect held. A relaxation stops, often at its first step in the second functional, once it is predicted to gain under 4 meV more in the first or 8 meV in the second, and that gain is counted. One that runs out of steps may have up to 50 meV left. The size correction (after Kumagai and Oba) uses a static permittivity of 12 to 69 by axis.", "Where Mn has a partly filled d or f shell, its levels are less sure, since its structures and spins come from semilocal functionals, and a hybrid too can misplace such a shell.", "Only the nearest neighbours are listed, so longer bonds may be left out.", "The remaining notes are on the crystal's structure and ground state.", "The gap in r²SCAN is typically 20 to 30% too narrow, by our tests."], "values": {"host_band_gap_eV": 2.0, "stable_charges": [0, -1], "transition_levels": [{"charges": "0/-1", "above_valence_band_eV": 1.8, "below_conduction_band_eV": 0.19}]}, "structure": {"cell": {"a": 5.46, "b": 13.506, "c": 5.561}, "sites": [["Sn", "8e", 0.0476, 0.1505, 0.4651], ["C", "4a", 0, 0, 0], ["O", "4c", 0.25, 0.25, 0.2504], ["N", "8e", 0.1231, 0.0665, 0.0874]], "relaxed_in": "r²SCAN", "starting_structure": "a calculated one from the Materials Cloud three-dimensional crystals database, as copied in the data set Massive Atomic Diversity"}, "ground_state": {"method": "r²SCAN", "program": "our DFT code", "energy_above_hull_meV_per_atom": 78, "magnetic_order": "none"}, "notes_on_the_results": {"notes": ["VASP then ran HSE06 on four of the defect's structures and on the perfect cell, with the atoms held. Those are the states that were stable in r²SCAN or might become so, with any other spin that lay lowest in PBEsol but that neither of the two could hold, and the hybrid hasn't tested any other charge. The valence-band top is the perfect cell's highest level, moved by r²SCAN's step from its k-point to the true top, and the gap of 2.0 eV is HSE06's by our DFT code. These values leave out spin–orbit coupling, which hardly changes the ground state's gap.", "As the Fermi level rises through the gap, the defect's charge goes from 0 to −1. (0/−1) lies 1.80 eV above the valence-band top and 0.19 eV below the conduction-band bottom. No positive state was found to be stable in the gap (though the crossing (+1/0) lies only 0.09 eV inside the valence band).", "Counting from the valence-band top, the study from r²SCAN's energies, in the same gap, has (+1/0) at 0.22 eV; (0/−1) at 1.72 eV.", "At a charge of 0, with five unpaired electrons and 97% of the atoms' spin on one Mn, it has 2 O at 2.03 to 2.08 Å and 2 N at 2.09 to 2.12 Å, where Sn had 2 O at 2.11 to 2.35 Å and 2 N at 2.23 to 2.42 Å, and lies 0.5 Å off the site. At a charge of −1, with four unpaired electrons and 89% of the atoms' spin on one Mn, it has 2 N at 1.98 to 2.06 Å and 2 O at 2.01 to 2.20 Å, where Sn had 2 O at 2.11 to 2.35 Å and 2 N at 2.23 to 2.42 Å, and lies 0.8 Å off the site, and one N atom has moved 0.9 Å off its site.", "In HSE06 some of the charge is in a band at a charge of +3, so that state is left out."]}, "run_times": {"this_property": ["Our DFT code, r²SCAN single point (24 atoms, 24 k-points): 17 s on 4 vCPUs (AMD EPYC).", "Our DFT code, HSE06 single point with band energies (24 atoms, 24 k-points, bands at 3 k-points): 3.6 min on 16 vCPUs (AMD EPYC).", "Our DFT code, r²SCAN single point with band energies (24 atoms, 64 k-points, bands at 4 k-points): 27 s on 4 vCPUs (AMD EPYC).", "Our DFT code, r²SCAN DFPT Γ-point phonons, permittivity and Born charges with their ground state (24 atoms, 40 k-points, further k-points of its own for the field's response): 1.8 min on 16 vCPUs (AMD EPYC).", "Our DFT code, r²SCAN DFPT Γ-point phonons with their ground state (24 atoms, 168 k-points): 3.5 min on 16 vCPUs (AMD EPYC).", "pydefect, finite-size charge corrections, 28 runs: 2 to 4 s each on 4 vCPUs, summing to 79 s.", "Its runs, timed or not, include those on the perfect crystal, and the semilocal search for the defect's structures."]}}